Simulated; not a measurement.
{"fragment": "Ru(PF3)4", "formula": "RuP4F12", "covered_by": "N*, 6 in the cell, or 3.8 a nm²", "face": "Ru(0001)", "about": "Part of a network of reactions for the thermal atomic layer deposition of Ru on itself. The slab was cut from the crystal at rev-vdW-DF2's lattice (a = 2.711, c = 4.276 Å), and is 6.4 Å thick, with its lowest 50% of atoms held. In rev-vdW-DF2's tests of this slab with Cl, CO and an adatom, a finer k-mesh than the energies' moved an energy of adsorption by up to 0.01 eV (0.5%), a wider cell (where the site was the same) by 0.01 eV (0.6%), and more held layers by 0.07 eV (3.3%), where the percentages are of those energies' mean size.", "method": "Plane-wave PAW DFT in our DFT code. rev-vdW-DF2 made the structures and vibrations, from starts that learned potentials proposed, and r²SCAN+rVV10, optB88-vdW and RPBE are single points on those structures. optB88-vdW is close kin to rev-vdW-DF2, so their agreement shows little. RPBE has no dispersion, so it binds large fragments too weakly, to the slab and to each other. A star marks what is adsorbed. Energies are electronic, with no zero-point energy unless they say so. PET-MAD ran with D3 dispersion. The slab is Ru100, with its lowest 50 atoms held, in a cell of 1.59 nm² by 25 Å, with a dipole correction. Its k-mesh is 2×2 shifted for structures and 3×3 shifted for energies, which are extrapolated from a Gaussian smearing of 0.2 eV. Each energy had a search for lower electronic states. rev-vdW-DF2's also tested for a magnet, and the other methods have spin only where it found one. In a bond or a structure the slab's atoms are marked (s) and the layer's (l), and z is from the slab's highest atom under the layer alone. Atoms count as bonded within 1.22 times the sum of their covalent radii plus 0.1 Å, and hollows of different stacking aren't told apart. Wavenumbers are with the slab held still, so by the reduced mass the stretch of a bond to one of its atoms is too low, by up to about half where that atom is much the lighter. The layer is held still too, so the stretch of a heavy atom's bond to one of its light atoms can be several times too low. The layer's copies are spectators, and whatever the equation names is added to them. Every structure has that same count, which stay whole on the slab but are arranged anew, and its energy is taken against the layer alone, as its own search arranged it, which needn't be the lowest way. What is added can squeeze the spectators into the rest of a small cell, which can cost more than on a wide face at this coverage. Only a metal atom that is added, bare or in a complex, may bond to spectators, and not if one of its ligands is their like. Any other bond to one counts as another species, and so as another step. Whether such a layer would form, or last at a process's temperature, isn't tested here.", "the_layer_alone_in_rev-vdW-DF2": {"copies_by_their_bonds": {"N to 3 Ru": 6}}, "known_errors": ["Against 9 binding energies of H, O and small molecules on Ru, Rh and Ir, derived from measurements, the mean absolute error was 0.33 eV (29% of the mean size) in rev-vdW-DF2, 0.49 (43%) in r²SCAN+rVV10, 0.33 (29%) in optB88-vdW and 0.29 (25%) in RPBE. In rev-vdW-DF2, all of them were too strong. RPBE's error is mostly that of NH₃ and two alkanes, which it binds too weakly or not at all. In rev-vdW-DF2, 7 differences between them of over 0.2 eV (0.61 on average) were 25% off, and 100% had the right sign. So rev-vdW-DF2 missed our pass mark (0.2 eV and 25%, with differences under 50% off and 85% right in sign). Trends between faces are barely tested. No measured case had a halogen, a precursor or a large ligand, or was on Mo or a compound.", "In all 26 whole reactions that were checked against tabulated enthalpies (of metal halides, carbonyls and RuO₄), all four methods put the way from the gaseous precursor to the film too far uphill, by a mean 1.6 to 1.9 eV a molecule (47% to 57% of the mean size). Their spread doesn't show this error, and how it's shared among the steps is unknown.", "That check is of clean faces. Among spectators only two values were checked, water's binding among O on Ru and CO's barrier to burning among O on Rh (with 0.44 of a layer, against the measured 0.5), and the mean absolute error was 0.18 eV (20% of the mean size) in rev-vdW-DF2, 0.33 (37%) in r²SCAN+rVV10, 0.18 (21%) in optB88-vdW and 0.27 (30%) in RPBE. These are too few for a pass.", "A lower arrangement may exist. A fragment that is no step's reactant has seldom had such a start.", "Of 161 random states and tops on covered faces, a search twice as long from another seed found one lower by over 0.1 eV for 29 (18%), by 1.12 eV at most, and only a higher one for 25. It found one for 1 of the 2 that had none.", "In 14 random cases with no spin in the narrower cells, VASP's r²SCAN+rVV10 gave the saddles' heights over their two ends within 0.008 eV of this program's on average (1.0% of their mean size), and 0.04 eV at worst."], "search": "The learned potential PET-MAD relaxed 56 starts, and then 32 changes to the lowest. One more had DFT's state on the clean face, held while the spectators settled. Some were set aside, as it broke up (26 starts); it bonded to a spectator (2 starts). Another learned potential relaxed the lowest again. DFT relaxed 5 of the proposed structures.", "reaction": "Ru(solid) + 12 HF(g) + 4 PH3(g) → Ru(PF3)4* + 12 H2(g)", "its_energy_eV": {"covered": {"rev-vdW-DF2": -8.99, "r²SCAN+rVV10": -10.6, "optB88-vdW": -9.64, "RPBE": -4.54, "range": "6.06 eV, 72% of their mean size (1.61 eV without RPBE)", "signs": "agree"}, "clean": {"rev-vdW-DF2": -9.45, "r²SCAN+rVV10": -11.1, "optB88-vdW": -10.09, "RPBE": -5.17}}, "rise_from_the_clean_face_eV": {"rev-vdW-DF2": 0.47, "r²SCAN+rVV10": 0.49, "optB88-vdW": 0.45, "RPBE": 0.63, "range": "0.18 eV, 35% of their mean size (0.04 eV without RPBE)", "signs": "agree"}, "in_rev-vdW-DF2": {"bonded": "Ru to 2 Ru; P to 1 Ru (×2); F to 1 Ru", "bonded_on_the_clean_face": "Ru to 3 Ru; P to 1 Ru; F to 1 Ru", "bonds_to_the_slab_Å": {"Ru1–Ru(s)": [2.67, 2.76], "P3–Ru(s)": [2.96], "F6–Ru(s)": [2.37], "P7–Ru(s)": [2.39]}, "own_bonds_Å": {"Ru1–P3": 2.25, "F2–P3": 1.61, "P3–F4": 1.6, "P3–F5": 1.61, "Ru1–P7": 2.4, "F6–P7": 1.67, "P7–F8": 1.64, "P7–F9": 1.63, "Ru1–P11": 2.23, "F10–P11": 1.57, "P11–F12": 1.57, "P11–F13": 1.58, "Ru1–P15": 2.26, "F14–P15": 1.57, "P15–F16": 1.57, "P15–F17": 1.57}, "bader_charge_e": -0.37, "bader_charges_e": {"Ru1": -0.01, "F2": -0.8, "P3": 2.21, "F4": -0.79, "F5": -0.8, "F6": -0.78, "P7": 2.01, "F8": -0.78, "F9": -0.79, "F10": -0.78, "P11": 2.43, "F12": -0.78, "F13": -0.8, "F14": -0.79, "P15": 2.45, "F16": -0.79, "F17": -0.78}, "work_function_eV": {"the_layer_alone": 5.57, "with_it": 5.58}, "wavenumbers_cm-1": "27 36 46 55 59 63 64 76 85 88 93 106 117 126 146 178 184 185 191 200 204 212 216 219 269 276 296 298 327 348 361 369 370 398 416 480 483 494 506 583 676 687 716 741 756 808 828 838 854 862 873", "to_the_nearest_spectators_Å": ["P15–N(l) 3.27", "P11–N(l) 3.50", "F2–N(l) 3.60"], "structure_Å": "Ru1 0.00 0.00 2.30; F2 -3.19 1.26 2.41; P3 -1.62 1.52 2.65; F4 -1.81 1.66 4.23; F5 -1.60 3.12 2.46; F6 1.89 -3.37 2.24; P7 1.68 -1.72 2.29; F8 1.73 -1.89 3.91; F9 3.26 -1.32 2.29; F10 0.95 1.20 5.20; P11 1.31 1.18 3.67; F12 2.85 0.91 3.83; F13 1.35 2.73 3.44; F14 -0.88 -2.88 3.74; P15 -1.10 -1.32 3.76; F16 -2.67 -1.31 3.74; F17 -0.89 -1.09 5.29; Ru(s) 0.89 -1.34 0.06; Ru(s) -0.58 1.07 -0.08; Ru(s) 2.09 -3.68 -0.10; N(l) -1.91 -2.93 1.02; N(l) 3.49 1.83 1.01; N(l) -5.98 -0.54 1.02"}, "doubts": ["Some of these results are doubtful; see the notes after them."], "notes_on_the_results": {"doubts": ["In rev-vdW-DF2 2 of 5 starts of Ru(PF3)4* didn't stay as they were. The lowest of those became Ru(PF3)3* + PF3*, 0.98 eV below the given state, which may be short-lived.", "In rev-vdW-DF2 4 of 5 starts of Ru(PF3)4* on the clean face didn't stay as they were. The lowest of those became Ru(PF2)2(PF3)2* + 2 F*, 1.33 eV below the given state, which may be short-lived."]}, "run_times": ["a search for a fragment's layers with the learned potential PET-MAD (131 atoms): 2,166 s on 16 vCPUs (AMD EPYC).", "anneals by molecular dynamics, and relaxations with a learned potential, and not DFT (106 atoms): 131 s on one shared H100.", "relaxations with a learned potential, and not DFT, 2 runs (106 to 123 atoms): 1 to 2 s each on one shared H100.", "rev-vdW-DF2 relaxation of a slab in our DFT code, 9 runs (106 to 123 atoms): 86 to 4,461 s each on 16 vCPUs (AMD EPYC, Intel Xeon).", "rev-vdW-DF2 single point on a slab in our DFT code, with a search for lower electronic states, 5 runs (106 to 123 atoms): 50 to 1,201 s each on 16 vCPUs (AMD EPYC, Intel Xeon).", "a search for a fragment's poses with the learned potential PET-MAD (117 atoms): 1,348 s on 16 vCPUs (AMD EPYC).", "a search for a fragment's poses among spectators with the learned potential PET-MAD (123 atoms): 670 s on 16 vCPUs (AMD EPYC).", "a search for spectators' places around a held fragment with the learned potential PET-MAD (123 atoms): 120 s on 16 vCPUs (Intel Xeon).", "r²SCAN+rVV10 single point on a slab in our DFT code, with a search for lower electronic states, 2 runs (106 to 123 atoms): 301 to 691 s each on 16 vCPUs (AMD EPYC, Intel Xeon).", "optB88-vdW single point on a slab in our DFT code, with a search for lower electronic states, 2 runs (106 to 123 atoms): 103 to 415 s each on 16 vCPUs (AMD EPYC, Intel Xeon).", "RPBE single point on a slab in our DFT code, with a search for lower electronic states, 2 runs (106 to 123 atoms): 108 to 365 s each on 16 vCPUs (AMD EPYC, Intel Xeon).", "rev-vdW-DF2 force constants of an adsorbate by finite differences in our DFT code, 3 runs (123 atoms): 1,201 to 1,582 s each on 16 vCPUs (AMD EPYC, Intel Xeon)."]}